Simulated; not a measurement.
{"formula": "La6C2O3N", "space_group": "C2/m", "property": "Bader charges", "method": {"name": "r²SCAN, with Bader's analysis of the density", "program": "our DFT code", "known_error": "In our tests on over 100 crystals, our DFT code's and VASP's mean charges of an element differed by 0.01 e in the median, and by about 0.3 e at most, in perchlorates, where our DFT code's match a calculation with all the electrons."}, "notes": ["A Bader charge is not an oxidation state: in a salt it's usually smaller, and in an alloy it also counts how the atoms share the space.", "Our own script averages the atoms' charges, and gives any maximum of the density on a bond between two like atoms of a non-metal or metalloid to those atoms.", "Electrons between the atoms, as in an electride, count as an atom's unless the density has a maximum there."], "structure": {"cell": {"a": 6.522, "b": 11.305, "c": 6.471, "beta": 109.68}, "sites": [["La", "4i", 0.2505, 0, 0.2446], ["La", "8j", 0.2483, 0.3343, 0.2472], ["C", "4g", 0, 0.1657, 0], ["O", "2c", 0, 0, 0.5], ["O", "4h", 0, 0.3291, 0.5], ["N", "2b", 0, 0.5, 0]], "relaxed_in": "r²SCAN", "starting_structure": "a calculated one from the Alexandria database"}, "values": {"mean_charges_e": {"La": 1.71, "C": -2.03, "O": -1.46, "N": -1.84}, "mean_basin_volumes_Å3": {"La": 20.7, "C": 19.3, "O": 15.0, "N": 16.8}}, "ground_state": {"method": "r²SCAN", "program": "our DFT code", "energy_above_hull_meV_per_atom": 29, "magnetic_order": "none"}, "run_times": {"this_property": ["Our DFT code, r²SCAN single point with Bader charges (12 atoms, 432 k-points): 18 s on 16 vCPUs (AMD EPYC)."]}}